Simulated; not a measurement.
{"formula": "ZrCoCuAl", "space_group": "F-43m", "property": "magnetic moments under pressure", "method": {"name": "r²SCAN, from cells of slightly less and more volume with the shape and atoms relaxed, at 0 K", "program": "dft", "known_error": "In our tests of r²SCAN on three strongly magnetic metals, the net moment's fall with pressure was within 12% of the measured one in two of them, but three times too small in YFe₂, and in 29 crystals whose d ln m/d ln V was 1 or more, another meta-GGA found no magnetic order in half, and typically differed by a factor of two in the rest."}, "notes": ["The remaining notes are on the crystal's structure and ground state.", "r²SCAN puts the magnetic metals Cr, Fe and Co too low in energy beside many of their compounds, so one that has been made can seem unstable, most of all where that element is among its competing phases.", "r²SCAN can give a metal moments that are too large, or that the real one lacks, and can choose the wrong order."], "caution": "The crystal's structure or ground state is in some doubt; see the notes after the results.", "structure": {"cell": {"a": 6.166}, "sites": [["Zr", "4a", 0, 0, 0], ["Co", "4c", 0.25, 0.25, 0.25], ["Cu", "4d", 0.75, 0.75, 0.75], ["Al", "4b", 0.5, 0.5, 0.5]], "relaxed_in": "r²SCAN", "starting_structure": "a calculated one from the Open Quantum Materials Database"}, "values": {"log_moment_slope_with_log_volume": 1.2, "hydrostatic_bulk_modulus_GPa": 140}, "ground_state": {"method": "r²SCAN", "program": "dft", "energy_above_hull_meV_per_atom": 51, "magnetic_order": "antiferromagnetic"}, "notes_on_the_results": {"notes": ["With 2% less and more volume (steps of 0.02 in ln V), and the shape and atoms relaxed, in the same magnetic order, the pressure changes by +2.92 and −2.68 GPa, which is a bulk modulus of 140 GPa.", "The integral of the spin density's size, which is 0.47 μB per atom, changes by −2.45% when squeezed and by +2.35% when stretched, so d ln m/d ln V is 1.20.", "The remaining notes are on the crystal's structure and ground state.", "In its magnetic order, a distortion strains the crystal by up to 0.4% and shifts atoms by up to 0.02 Å, which is averaged out in the structure that is given."]}, "run_times": {"this_property": ["r²SCAN relaxation in a fixed cell, 5 runs (8 atoms, 864 k-points, spin-polarised): from 16 s (1 step) to 32 s (4 steps) on 16 vCPUs (Intel Xeon), summing to 2.0 min."]}}